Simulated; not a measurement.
{"formula": "Ho3ScO6", "space_group": "R-3", "property": "lattice thermal conductivity", "of": {"temperature_K": 600}, "method": {"name": "the phonons' Boltzmann equation with three-phonon, four-phonon and isotope scattering, and wave-like tunnelling between branches, on forces from r²SCAN", "program": "Our DFT code, phono3py 4.13 and FourPhonon 1.3, with our own scripts for the force constants", "known_error": "In our test of r²SCAN near 300 K on 44 crystals that are bonded in three dimensions, it lay typically 13% above single crystals' measured values and 50% above polycrystals', and one in ten was off by a factor of 2."}, "notes": ["The crystal is taken as perfectly ordered, and any mixing of its elements on one kind of site, as in a solid solution, would usually lower the conductivity, and greatly if their masses differ widely.", "The conductivity is a mean over directions, for the perfect lattice as it is at 0 K, whether or not that survives to this temperature.", "The force constants were fitted to the forces in 70 randomly displaced supercells, with Born charges found by perturbation theory in our DFT code with r²SCAN.", "The strongest bonds set the cubic forces' share, which says little of a loosely held atom.", "The carriers' medians are weighted by the heat that each mode carries, and that of the free path needn't be the product of the other two. These medians follow whichever modes still carry the heat, so more scattering can raise them.", "Branches are counted from the lowest at each wavevector.", "The phonons' mesh has 375 wavevectors, and a listed mode's share of the heat is that of all its equivalent wavevectors together. The modes nearest Γ also stand for the longer waves that the mesh misses, so their shares, and those of the lowest frequencies, depend on the mesh.", "Tunnelling between branches is in the conductivity, and is left out of the shares of the heat and of the medians.", "The 4f levels of Ho, which scatter phonons and hold heat in a real crystal, are left out.", "Wavevectors q are in the reciprocal axes of the conventional cell.", "Our tests of these vibrations against measurement had no crystal with a partly filled 4f shell in the core.", "The remaining notes are on the crystal's structure and ground state.", "Ho is calculated as trivalent, with its 4f electrons held in the core, so their moment and levels are left out. Its PAW file is pslibrary's, regenerated with an added f projector that was set by agreement with VASP.", "The gap in r²SCAN is usually too narrow, but the 4f levels that are left out, above all Pr's and Tb's, can really lie inside a wide gap, and make the real one narrower still."], "values": {"conductivity_W_per_m_K": 5.8, "conductivity_by_axis_W_per_m_K": {"a": 6.0, "b": 6.0, "c": 5.3}, "isotopically_pure_conductivity_W_per_m_K": 5.8, "conductivity_in_100_nm_grains_W_per_m_K": 3.6, "conductivity_by_axis_within_one_100_nm_grain_W_per_m_K": {"a": 3.8, "b": 3.8, "c": 3.2}, "frequency_below_which_heat_is_carried_in_100_nm_grains_cm-1": {"50%": 65, "90%": 139}, "percent_of_heat_by_the_lowest_three_branches_in_100_nm_grains": 72, "lattice_thermal_diffusivity_mm2_per_s": 2.0, "isochoric_heat_capacity_MJ_per_m3_K": 2.81, "heat_carriers": {"median_free_path_nm": 58, "median_speed_km_per_s": 2.9, "median_lifetime_ps": 17, "percent_of_heat_capacity_that_carries_half_the_heat": 0.47}, "frequency_below_which_heat_is_carried_cm-1": {"50%": 55, "90%": 110}, "percent_of_heat_by_frequency_cm-1": {"0 to 20": 6, "20 to 40": 23, "40 to 60": 34, "60 to 80": 16, "80 to 100": 10, "100 to 120": 3, "120 to 140": 2, "140 to 160": 2, "over 160": 4}, "percent_of_heat_by_branch": {"1": 26, "2": 31, "3": 25, "4": 4, "5": 3, "6": 1, "7 to 60": 10}, "modes_that_carry_the_most_heat": [{"branch": 3, "at": "q = (1/5, 0, 0)", "equivalent_wavevectors": 6, "frequency_cm-1": 49, "speed_km_per_s": 5.8, "lifetime_ps": 25, "percent_of_heat": 7.5}, {"branch": 2, "at": "q = (1/5, 0, 0)", "equivalent_wavevectors": 6, "frequency_cm-1": 28, "speed_km_per_s": 3.3, "lifetime_ps": 55, "percent_of_heat": 5.5}, {"branch": 3, "at": "q = (0, 1/5, 1/5)", "equivalent_wavevectors": 6, "frequency_cm-1": 60, "speed_km_per_s": 5.6, "lifetime_ps": 20, "percent_of_heat": 4.5}, {"branch": 1, "at": "q = (1/5, 0, 0)", "equivalent_wavevectors": 6, "frequency_cm-1": 24, "speed_km_per_s": 2.9, "lifetime_ps": 58, "percent_of_heat": 4.3}, {"branch": 3, "at": "q = (1/5, 0, 1/5)", "equivalent_wavevectors": 6, "frequency_cm-1": 59, "speed_km_per_s": 5.5, "lifetime_ps": 15, "percent_of_heat": 3.3}, {"branch": 2, "at": "q = (1/5, 0, 1/5)", "equivalent_wavevectors": 6, "frequency_cm-1": 34, "speed_km_per_s": 3.2, "lifetime_ps": 42, "percent_of_heat": 3.2}, {"branch": 1, "at": "q = (0, 0, 1/5)", "equivalent_wavevectors": 2, "frequency_cm-1": 18, "speed_km_per_s": 3.0, "lifetime_ps": 140, "percent_of_heat": 2.8}, {"branch": 2, "at": "q = (0, 0, 1/5)", "equivalent_wavevectors": 2, "frequency_cm-1": 18, "speed_km_per_s": 3.0, "lifetime_ps": 140, "percent_of_heat": 2.8}], "heat_capacity_weighted_anharmonic_linewidth_percent_of_frequency": 3.3, "cubic_forces_at_classical_thermal_displacements_percent_of_harmonic": 20, "four_phonon_percent_of_heat_carrying_phonons_scattering": 5, "tunnelling_percent_of_conductivity": 9}, "structure": {"cell": {"a": 9.386, "c": 10.886}, "sites": [["Ho", "18f", 0.0412, 0.2669, 0.2057], ["Sc", "3a", 0, 0, 0], ["Sc", "3b", 0, 0, 0.5], ["O", "18f", 0.027, 0.2102, 0.4032], ["O", "18f", 0.0279, 0.1859, 0.8788]], "relaxed_in": "r²SCAN", "starting_structure": "a calculated one from the Materials Project"}, "ground_state": {"method": "r²SCAN", "program": "our DFT code", "energy_above_hull_meV_per_atom": 0, "magnetic_order_without_4f_moments": "none"}, "notes_on_the_results": {"notes": ["The conductivity would be 5% higher without four-phonon scattering, and unchanged in the relaxation-time approximation.", "Our own correction for the longest sound waves, which phono3py's mesh samples poorly, gives 16% of the conductivity.", "The grains' walls are taken to scatter every phonon. The conductivity in grains includes 0.53 W/(m K) of tunnelling, which was calculated again with the walls' scattering added to the modes' widths. The values by axis within one grain include tunnelling.", "Tunnelling isn't calculated again for the mean values without four-phonon scattering and with one isotope of each element, but is held at 0.53 W/(m K).", "By the fitted force constants, the lowest optical mode at Γ is 86 cm⁻¹, with 85% of its kinetic energy on Ho and 10% on O; and the lowest mode of the waves that double the cell, at q = (1/2, 0, 1/2), is 64 cm⁻¹, with 84% of its kinetic energy on Ho and 11% on O. A mode can be low because its atoms are heavy, so these shares needn't show which atom is held most loosely.", "A separate calculation of its harmonic spectrum, by frozen waves, found no imaginary mode at its own wavevectors."]}, "run_times": {"this_property": ["Drawing of randomly displaced supercells: 2 s on 4 vCPUs (AMD EPYC).", "Our DFT code, r²SCAN single point, 68 runs: from 10 s (80 atoms, 4 k-points) to 32 s (100 atoms, 2×2×2 k-mesh) on 16 vCPUs, summing to 18 min.", "Our DFT code, r²SCAN single point, 6 runs (60 atoms, 4 k-points): 20 to 27 s each on 4 vCPUs (AMD EPYC), summing to 2.4 min.", "Our DFT code, r²SCAN DFPT permittivity and Born charges with their ground state (20 atoms, 54 k-points): 75 s on 16 vCPUs (AMD EPYC).", "phono3py and FourPhonon, phonon Boltzmann transport with three-phonon scattering and randomly sampled four-phonon processes, after a fit of force constants to given forces (20 atoms, 375 three-phonon q-points): 5.4 min on 16 vCPUs (AMD EPYC).", "Together these used 6.7 vCPU-hours."]}}